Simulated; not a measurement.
{"formula": "TaRhSn", "space_group": "F-43m", "property": "piezoelectric response", "method": {"name": "r²SCAN, from the Berry phases and stresses of strained cells, the Born charges and the vibrations at Γ, at 0 K", "program": "dft", "known_error": "In our tests of r²SCAN on three crystals like wurtzite, d₃₃ was 2 to 20% from the measured one, and a soft crystal's coefficients, or those whose electrons' and atoms' parts largely cancel, can be much further off."}, "notes": ["The coefficients are the independent ones of one domain, in Voigt's notation, with x along a and y in the plane of a and b. e is for a held strain, and d for a free crystal. Both change sign in the inverted crystal.", "The values leave out spin–orbit coupling.", "The remaining notes are on the crystal's structure and ground state.", "In an intermetallic compound, boride, carbide or silicide of a transition metal, the gap in r²SCAN can be too wide as well as too narrow.", "With spin–orbit coupling a gap in r²SCAN is usually too narrow, so it needn't be nearer the real one than the gap without."], "structure": {"cell": {"a": 6.155}, "sites": [["Ta", "4a", 0, 0, 0], ["Rh", "4c", 0.25, 0.25, 0.25], ["Sn", "4b", 0.5, 0.5, 0.5]], "relaxed_in": "r²SCAN", "starting_structure": "a calculated one from the Materials Project"}, "values": {"largest_longitudinal_e_C_per_m2": 0.8, "largest_longitudinal_d_pC_per_N": 4.9, "largest_shear_d_pC_per_N": 8.5, "size_of_hydrostatic_d_pC_per_N": 0.0, "largest_longitudinal_g_mV_m_per_N": 20.2, "largest_thickness_coupling_k2_percent": 0.9, "largest_shear_thickness_coupling_k2_percent": 2.4, "largest_clamped_film_e31f_C_per_m2": 0.79, "largest_harvesting_figure_GPa": 2.6, "e_C_per_m2": {"e14": -0.69}, "d_pC_per_N": {"d14": -8.5}, "elastic_constants_GPa": {"C11": 273, "C12": 135, "C44": 81.8}}, "ground_state": {"method": "r²SCAN", "program": "dft", "energy_above_hull_meV_per_atom": 0, "magnetic_order": "none"}, "notes_on_the_results": {"notes": ["The longitudinal e is largest in size along [111], at −0.80 C/m². Of that, −0.27 comes from the electrons with the atoms held, and −0.53 from the atoms' shifts, to which the vibration at 223 cm⁻¹ (69% Rh and 27% Sn, by kinetic energy) gives −1.13.", "A plate's most nearly longitudinal thickness vibration has a coupling k² of up to 0.9%, with the plate's normal along [111]. Along it, the static permittivity with the cell held is 26.7, and the stiffness against stretching is 290 GPa. A shear thickness vibration's k² is up to 2.4%, with the normal along [110]. Its motion is along (x, y, z) = (0.00, 0.00, 1.00), with an e of 0.69 C/m² in size and a stiffness at zero field of 81.8 GPa. The static permittivity along that normal is 26.7.", "In a film that its substrate holds in the plane, the transverse coefficient e₃₁,f, which is the charge on its faces for a stretch in the plane, is up to 0.79 C/m² in size, with the film's normal along (x, y, z) = (0.49, 0.49, 0.73). With that normal, e₃₁,f is +0.79 C/m² for a stretch along (x, y, z) = (0.71, −0.71, 0.00), against +0.53 for one across that. Of the +0.79, +0.27 comes from the electrons with the atoms held, and +0.52 from the atoms' shifts, to which the vibration at 223 cm⁻¹ (69% Rh and 27% Sn, by kinetic energy) gives +1.12. The harvesting figure e₃₁,f²/ε is up to 2.6 GPa, with the normal along (x, y, z) = (0.49, 0.49, 0.72), where the film's relative permittivity is 27.0.", "In size, the largest longitudinal d is 4.9 pC/N, along [111]. The largest voltage coefficient g of a plate with electrodes on its faces, which is d over the free crystal's permittivity, both along its normal, is 20.2 mV m/N, along [111]. The largest shear coefficient of any cut is 8.5 pC/N in size, with the field along [001], and the shear in the plane normal to the field. The crystal isn't polar, so an equal pressure on all sides gives no polarisation."]}, "run_times": {"this_property": ["r²SCAN DFPT Γ-point phonons, permittivity and Born charges with their ground state (3 atoms, 6×6×6 k-mesh, 8×8×8 k-mesh for the density and further k-points of its own for the field's response): 17 s on 4 vCPUs (Intel Xeon 6975P-C).", "r²SCAN single point with Berry-phase polarisation, 3 runs (3 atoms, 8×8×8 k-mesh): 6 to 11 s each on 4 vCPUs (Intel Xeon), summing to 25 s.", "Together these used 2.8 vCPU-minutes."]}}